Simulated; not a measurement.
{"formula": "Nb2AlC", "space_group": "P6_3/mmc", "property": "sound speeds, the Debye temperature, and rough estimates of the thermal conductivity", "method": {"name": "Christoffel's equation for sound, starting from the crystal as relaxed in revPBE+D3", "program": "dft", "run_in": "revPBE+D3", "by_quantity": ["Debye temperature, longitudinal speed of sound, transverse speed of sound: revPBE+D3, from the elastic constants"], "in_general": "The elastic constants, from strained cells in the ground state's own method, give the speeds and the Debye temperature. Cahill's model gives the conductivity of a glass, and Slack's formula a rough one for the crystal, with no scattering calculated and the anharmonicity guessed from Poisson's ratio. In our test on 51 measured crystals, with r²SCAN's elastic constants, Slack's was typically off by a factor of 2.6, either way. The ground state's own program gives the stresses. Our own scripts fit the elastic constants to them, and apply the published formulas."}, "structure": {"cell": {"a": 3.064, "c": 13.754}, "sites": [["Nb", "4f", "1/3", "2/3", 0.5906], ["Al", "2c", "1/3", "2/3", 0.25], ["C", "2a", 0, 0, 0]], "relaxed_in": "revPBE+D3", "starting_structure": "a calculated one from the Materials Project"}, "values": {"longitudinal_sound_speed_of_a_polycrystal_in_km/s": 7.41, "shear_sound_speed_of_a_polycrystal_in_km/s": 4.39, "Debye_mean_of_the_sound_speeds_in_km/s": 4.84, "highest_sound_speed_in_any_direction_in_km/s": 7.7, "lowest_sound_speed_in_any_direction_in_km/s": 3.9, "acoustic_impedance_of_a_polycrystal_in_MRayl": 49.5, "Debye_temperature_from_the_elastic_constants_in_K": 598, "least_lattice_thermal_conductivity_at_300_K_by_Cahill's_model_in_W/(m_K)": 1.24, "lattice_thermal_conductivity_at_300_K_by_Slack's_formula_in_W/(m_K)": null}, "notes_on_the_results": {"notes": ["Sound, from the elastic constants by the DFT code's revPBE+D3: in a polycrystal 7.41 km/s lengthwise and 4.39 in shear, from a bulk modulus of 195 GPa, a shear modulus of 128 GPa and a density of 6.68 g/cm³. Its acoustic impedance is 49.5 MRayl.", "The three waves' speeds in km/s are 7.16, 4.93 and 4.18 along a; 7.01, 4.93 and 4.93 along c. Over all directions they range from 3.90 to 7.70.", "Debye temperature: 598 K, from a mean speed of 4.84 km/s, which is over the single crystal's directions and weights the slowest waves most.", "Cahill's model gives 1.24 W/(m K) at 300 K for the conductivity that its lattice would have as a glass, which is roughly the least that it could have.", "In revPBE+D3 it is a metal, whose electrons carry and scatter heat, so Slack's estimate is left out."]}, "run_times": {"this_calculation": ["revPBE+D3 relaxation in a fixed cell for the elastic constants, 4 runs (8 atoms, 2,420 k-points): from 6 s (3 steps) to 45 s (4 steps) on 16 vCPUs, summing to 1.7 min."]}}